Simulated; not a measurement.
{"formula": "CoZr6Cl15", "space_group": "Im-3m", "property": "relaxed structure and formation energy", "method": {"name": "r²SCAN", "program": "dft", "known_error": "On oxides and halides in our tests, it missed measured formation enthalpies by 0.07 eV per atom and volumes by 1% on average. Its competing phases and elements may have used any of our builds. Put on one zero, their energies agreed within 0.13 meV per atom in nine of ten, but about one magnetic run in fifty ended in another state."}, "notes": ["A learned potential took the relaxation's first steps, and DFT finished it. No distortion of lower symmetry was looked for, except any that an order of spins or orbitals brings, so the crystal may be unstable against one.", "The hull is built from a list of measured and predicted phases of these elements, in the same method. Most of those were relaxed by a learned potential and then loosely by DFT, which in a few left the potential's cell as it was.", "In our tests the cohesive energies of 22 transition metals missed by 0.4 eV per atom on average, and a compound carries its elements' errors in proportion.", "A label such as Cl1 counts that element's sites, in the structure's order.", "Our list of phases has no other structure of this formula, so none was compared.", "The gap of a halide in r²SCAN is typically 25 to 35% too narrow, by our tests."], "structure": {"cell": {"a": 10.266}, "sites": [["Co", "2a", 0, 0, 0], ["Zr", "12e", 0.2392, 0, 0], ["Cl", "6b", 0, 0.5, 0.5], ["Cl", "24h", 0, 0.2476, 0.2476]], "relaxed_in": "r²SCAN", "before_relaxation": {"source": "a calculated one from the Materials Project", "space_group": "Im-3m", "cell": {"a": 10.268}, "sites": [["Co", "2a", 0, 0, 0], ["Zr", "12e", 0.2392, 0, 0], ["Cl", "6b", 0, 0.5, 0.5], ["Cl", "24h", 0, 0.2476, 0.2476]]}}, "values": {"formation_energy_eV_per_atom": -1.995, "energy_above_hull_meV_per_atom": 0, "cohesive_energy_eV_per_atom": 4.65, "band_gap_eV": 1.34, "gap_is_direct": true, "least_direct_gap_eV": 1.34, "density_g_per_cm3": 3.49, "volume_Å3_per_atom": 24.59, "magnetic_order": "none", "dimensions_of_bonding": 3, "is_polar": false, "nearest_neighbours_Å": {"Co–Zr": 2.46, "Zr–Cl": 2.54}, "neighbours": {"Co": "6 Zr at 2.46 Å [octahedron]", "Zr": "1 Co at 2.46 Å and 5 Cl (4 at 2.54 and 1 at 2.68 Å)", "Cl1": "2 Zr at 2.68 Å (180° apart)", "Cl2": "2 Zr at 2.54 Å (86° apart)"}, "shortest_distances_of_other_pairs_Å": {"Zr–Zr": 3.47}, "lowest_mixture_of_other_formulas": [{"formula": "ZrCl3", "space_group": "P6_3/mcm", "share_of_atoms": 0.545, "formation_energy_eV_per_atom": -2.055, "structure_is_by_analogy": true}, {"formula": "ZrCl2", "space_group": "R3m", "share_of_atoms": 0.409, "formation_energy_eV_per_atom": -1.962, "structure_is_from": "the Materials Project"}, {"formula": "Co", "share_of_atoms": 0.045}], "energy_above_that_mixture_meV_per_atom": -72}, "notes_on_the_results": {"notes": ["Through its 5 Cl, Zr shares corners with 5 Zr (Zr–Cl–Zr 86 to 180°). That count leaves out Co.", "The formation energy is relative to ferromagnetic fcc Co (lower in r²SCAN than its usual form), ω-Zr (lower in r²SCAN than its usual form) and Cl₂ molecules.", "The relaxed crystal is itself among the listed phases, one from the Materials Project, and the Materials Project or the COD lists a sample in its space group.", "No lower state came from starting with parallel or opposed spins.", "The band gap is direct, at Γ."]}, "run_times": {"relaxation_and_ground_state": ["r²SCAN single point, 4 runs (22 atoms): from 8 s (3×3×3 k-mesh, light settings) to 28 s (32 k-points, spin-polarised, light settings) on 4 vCPUs (AMD EPYC), summing to 75 s.", "r²SCAN single point, 2 runs (44 atoms, 16 k-points, spin-polarised, light settings): 25 s each on 16 vCPUs (AMD EPYC).", "r²SCAN relaxation (22 atoms, 3×3×3 k-mesh, 5 steps): 23 s on 4 vCPUs (AMD EPYC).", "r²SCAN single point with band energies (22 atoms, 3×3×3 k-mesh, bands at 22 k-points): 8 s on 16 vCPUs (AMD EPYC).", "r²SCAN single point with band energies (22 atoms, 3×3×3 k-mesh, bands at 8 k-points): 11 s on 4 vCPUs (AMD EPYC).", "Together these used 23 vCPU-minutes."]}}